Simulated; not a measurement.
{"formula": "Ta6RhSn", "space_group": "Pm-3", "property": "Bader charges", "method": {"name": "r²SCAN, with Bader's analysis of the density", "program": "our DFT code", "known_error": "In our tests on over 100 crystals, our DFT code's and VASP's mean charges of an element differed by 0.01 e in the median, and by about 0.3 e at most, in perchlorates, where our DFT code's match a calculation with all the electrons."}, "notes": ["A Bader charge is not an oxidation state: in a salt it's usually smaller, and in an alloy it also counts how the atoms share the space.", "Our own script averages the atoms' charges, and gives any maximum of the density on a bond between two like atoms of a non-metal or metalloid to those atoms.", "Electrons between the atoms, as in an electride, count as an atom's unless the density has a maximum there.", "The values leave out spin–orbit coupling."], "values": {"mean_charges_e": {"Ta": 0.44, "Rh": -1.67, "Sn": -0.96}, "mean_basin_volumes_Å3": {"Ta": 16.7, "Rh": 20.9, "Sn": 20.9}}, "structure": {"cell": {"a": 5.219}, "sites": [["Ta", "6f", 0.2456, 0, 0.5], ["Rh", "1a", 0, 0, 0], ["Sn", "1b", 0.5, 0.5, 0.5]], "relaxed_in": "r²SCAN", "starting_structure": "a calculated one from the Open Quantum Materials Database"}, "ground_state": {"method": "r²SCAN", "program": "our DFT code", "energy_above_hull_meV_per_atom": 77, "magnetic_order": "none"}, "run_times": {"this_property": ["Our DFT code, r²SCAN single point with Bader charges (8 atoms, 686 k-points): 22 s on 4 vCPUs (Intel Xeon)."]}}